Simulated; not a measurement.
{"formula": "Y2MgZrN", "space_group": "P4/mmm", "property": "Bader charges", "method": {"name": "r²SCAN, with Bader's analysis of the density", "program": "our DFT code", "known_error": "In our tests on over 100 crystals, our DFT code's and VASP's mean charges of an element differed by 0.01 e in the median, and by about 0.3 e at most, in perchlorates, where our DFT code's match a calculation with all the electrons."}, "notes": ["A Bader charge is not an oxidation state: in a salt it's usually smaller, and in an alloy it also counts how the atoms share the space.", "Our own script averages the atoms' charges, and gives any maximum of the density on a bond between two like atoms of a non-metal or metalloid to those atoms.", "Electrons between the atoms, as in an electride, count as an atom's unless the density has a maximum there."], "values": {"mean_charges_e": {"Y": 1.24, "Mg": 0.12, "Zr": -0.52, "N": -2.09}, "mean_basin_volumes_Å3": {"Y": 19.3, "Mg": 19.1, "Zr": 34.3, "N": 15.3}}, "structure": {"cell": {"a": 4.862, "c": 4.541}, "sites": [["Y", "2e", 0, 0.5, 0.5], ["Mg", "1a", 0, 0, 0], ["Zr", "1c", 0.5, 0.5, 0], ["N", "1d", 0.5, 0.5, 0.5]], "relaxed_in": "r²SCAN", "starting_structure": "a calculated one from the Alexandria database"}, "ground_state": {"method": "r²SCAN", "program": "our DFT code", "energy_above_hull_meV_per_atom": 70, "magnetic_order": "none"}, "run_times": {"this_property": ["Our DFT code, r²SCAN single point with Bader charges (5 atoms, 784 k-points): 26 s on 4 vCPUs (Intel Xeon)."]}}